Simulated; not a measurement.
{"formula": "Bi2O3", "space_group": "Pccn", "property": "thermal expansion", "method": {"name": "the quasi-harmonic approximation to first order (Grüneisen's relation), by finite displacements in r²SCAN", "program": "The DFT code for the forces and stresses, with our own scripts for the phonons and their sums", "known_error": "In our test of r²SCAN on 31 insulators without moments, mostly simple and all bonded in three dimensions, which left out unsettled results, the mean coefficient near 300 K was typically 9% from the measured one, and nine in ten were within 20%."}, "notes": ["Wavevectors q are in the reciprocal axes of the conventional cell.", "The vibrations are calculated without spin–orbit coupling, which can shift them with such heavy atoms."], "values": {"mean_linear_expansion_at_300_K_1e-6_per_K": null}, "structure": {"cell": {"a": 5.118, "b": 12.689, "c": 5.602}, "sites": [["Bi", "8e", 0.0418, 0.1261, 0.1823], ["O", "4c", 0.25, 0.25, 0.4902], ["O", "8e", 0.1256, 0.0575, 0.8343]], "relaxed_in": "r²SCAN", "starting_structure": "a measured one from the Crystallography Open Database"}, "ground_state": {"method": "r²SCAN", "program": "dft", "energy_above_hull_meV_per_atom": 0, "magnetic_order": "none"}, "notes_on_the_results": {"notes": ["The expansion isn't settled, since its modes vary too much over the zone: a set of wavevectors and a finer one give mean linear coefficients of 21.5 and 17.1 × 10⁻⁶/K, and differ by up to 14.1 along an axis. The numbers that follow may be far off, and aren't counted as results. The phonons are frozen waves at one special wavevector, in a supercell of 80 atoms, with the crystal pulled and pushed by up to 0.8%. As a check, a set that samples the zone more coarsely (one special wavevector, in a supercell of 40 atoms) gives a mean coefficient of 21.5 × 10⁻⁶/K and a mean Grüneisen parameter of 0.72, both at 300 K. Along an axis the two sets' coefficients differ by up to 14.1 × 10⁻⁶/K. Both sets were chosen by the learned potential PET-OMAD, which gives 30.0 × 10⁻⁶/K for the mean coefficient at 300 K, on a structure that the potential relaxed and DFT didn't.", "At 300 K the mean linear coefficient is 17.1 × 10⁻⁶/K: 17.9 along a, 12.9 along b and 20.3 along c. The mean coefficient is 16.2 at 200 K, 17.4 at 400 K, 17.6 at 500 K and 17.7 at 700 K. By 1000 K its length along an axis has changed by over 1.7%, beyond which this first-order theory isn't trusted. At face value, and if the crystal stays solid, it gives 17.8 at 1000 K, 17.9 at 1300 K and an average of 17.6 from 300 to 1000 K, which isn't counted as a result. The modes and the stiffness are kept as at 0 K, so above 300 K a real crystal's coefficient usually rises further than these do. At 100 K these wavevectors give 13.3, which may be far off, since they stand poorly for the lowest modes.", "At 300 K the coefficient is the mean Grüneisen parameter, 0.58, times the heat capacity, 1.89 J/(K cm³), over three times the bulk modulus, 21.3 GPa by Reuss's bound, all at the volume that zero-point motion gives at 0 K. The first two multiply to the thermal pressure coefficient, by which the pressure rises at fixed volume: 1.09 MPa/K. The full quasi-harmonic approximation, which lets the crystal soften as it swells, gives 19.0 × 10⁻⁶/K, and in insulators tends to overshoot. Here the full approximation takes each frequency as a straight line in the strain. In our test on seven cubic crystals, a fifth to a third of its rise over the first-order value came from that simplification.", "The lowest third of the modes, at 75 cm⁻¹ on average and with 86% of their kinetic energy on Bi, have a Grüneisen parameter of 0.86, and add 10.1 × 10⁻⁶/K to the mean coefficient. For the middle third (225 cm⁻¹, 70% on O) those are 0.62 and 6.6, and for the highest (512 cm⁻¹, 97% on O) 0.06 and 0.4. In the coarser set of wavevectors the parameters differ from these by up to 0.35, and the frequencies by up to 2%. Modes with a negative Grüneisen parameter cancel 1% of what the rest adds. In the coarser set that share is 2%.", "If the cell were held, the thermal pressure would grow by 0.88 along a, 2.06 along b and 1.80 along c, in MPa/K. The compliances that turn that into strain, at the volume of 0 K, are S₁₁ = 51.2, S₂₂ = 8.39, S₃₃ = 15.0, S₁₂ = −5.74, S₁₃ = −8.53 and S₂₃ = 0.40 per TPa.", "Zero-point motion changes the static crystal's volume by +0.50%, and warming to 300 K by a further +1.20%, which makes 18.50 Å³ per atom. That takes the bulk modulus from the static crystal's 21.9 GPa to 19.5. The heat capacity at 300 K is 20.9 J/(K·mol of atoms) at constant volume, and 21.0 at constant pressure.", "The calculated modes' frequencies follow, in cm⁻¹ at the volume of 0 K, with each one's Grüneisen parameter under an even pressure in brackets. At q = (1/4, 0, 1/4): 23 (2.12), 31 (1.48), 39 (0.80), 39 (1.84), 46 (1.37), 50 (1.25), 53 (1.69), 60 (0.52), 65 (0.62), 67 (0.22), 78 (0.54), 80 (1.13), 91 (0.36), 101 (0.19), 104 (0.35), 111 (0.54), 112 (0.79), 113 (0.32), 115 (0.37), 123 (0.73), 132 (1.36), 132 (0.57), 141 (0.62), 142 (0.32), 148 (0.34), 153 (0.94), 172 (0.54), 189 (0.92), 198 (1.09), 221 (1.04), 228 (0.67), 232 (0.49), 241 (0.80), 246 (0.65), 260 (0.59), 267 (0.77), 319 (0.28), 347 (0.15), 348 (−0.11), 394 (−0.01), 400 (0.16), 412 (−0.01), 427 (−0.17), 447 (0.28), 452 (0.04), 457 (0.15), 462 (−0.06), 469 (0.06), 472 (0.18), 498 (0.07), 505 (−0.08), 514 (0.09), 558 (0.16), 566 (0.04), 576 (0.10), 590 (0.00), 598 (0.04), 599 (−0.05), 612 (0.05), 619 (0.03).", "In DFT the crystal has no imaginary mode at the wavevectors that were calculated for these numbers, near the volume that zero-point motion gives it. It is stable throughout the zone in the learned potential PET-OMAD, on a structure that the potential relaxed and DFT didn't. But in the learned potentials PET-MAD and PET-OMat, which relax the structure in place of DFT, the crystal has imaginary modes of 14i and 16i cm⁻¹ at rest or under a slight strain. None of the distortions that DFT tried, which a separate search in learned potentials chose and which were frozen in with nothing relaxed, lowers its energy by as much as 0.3 meV per atom. If it has a very soft mode after all, so few wavevectors miss what that adds. Left out are defects, melting and other changes of phase, and any anharmonicity beyond the modes' shift with strain.", "A separate calculation of its harmonic spectrum, by frozen waves, found no imaginary mode at its own wavevectors.", "The remaining notes are on the crystal's structure and ground state.", "Without spin–orbit coupling, a wide gap in r²SCAN of an oxide of Bi is typically within about 10% of the measured edge of absorption."]}, "run_times": {"this_property": ["The learned potential PET-OMAD, relaxation, and quasi-harmonic phonons in supercells (20-atom unit cell): 4.2 min on 4 vCPUs (Intel Xeon).", "The learned potential PET-MAD, relaxation, and quasi-harmonic phonons in supercells (20-atom unit cell): 5.3 min on 4 vCPUs (Intel Xeon).", "The learned potential PET-OMat, relaxation, and quasi-harmonic phonons in supercells (20-atom unit cell): 3.7 min on 4 vCPUs (Intel Xeon).", "The learned potential PET-MAD, search for soft phonons and shears in small supercells, with nothing relaxed (20-atom unit cell, 8 irreducible q-points): 35 s on 4 vCPUs (Intel Xeon).", "The learned potential PET-OMat, search for soft phonons and shears in small supercells, with nothing relaxed (20-atom unit cell, 8 irreducible q-points): 35 s on 4 vCPUs (Intel Xeon).", "r²SCAN single point, 32 runs (20 atoms): from 13 s (60 k-points) to 55 s (100 k-points) on 4 vCPUs (Intel Xeon), summing to 11 min.", "r²SCAN single point, 147 runs: from 9 s (20 atoms, 100 k-points) to 3.1 min (80 atoms, 12 k-points) on 16 vCPUs, summing to 3.3 h.", "Together these used 54 vCPU-hours."]}}